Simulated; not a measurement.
{"formula": "BaAgW2O8", "space_group": "P-1", "property": "effective masses", "method": {"name": "r²SCAN without spin–orbit coupling or phonons, as the bare bands' conductivity masses, averaged over each edge's carriers at 300 K", "program": "The DFT code and BoltzTraP2 26.3.1", "known_error": "We have no test on magnets or on bands as narrow as its electrons', whose masses depend strongly on the functional, and whose real carriers often hop as small polarons."}, "notes": ["A carrier's mass is the harmonic mean over directions.", "The distance to the next band is the least at one k-point, among the states within 0.1 eV of the edge.", "The moments are held in their order, which a real crystal may have lost at 300 K. Another order, even of nearly the same energy, can halve or double a heavy mass.", "Values are capped at 50 mₑ. A heavier mass is only rough, and the interpolation's noise can make it far too light.", "The remaining notes are on the crystal's structure and ground state.", "r²SCAN can choose the wrong magnetic order, or give one to a crystal that really has none."], "caution": "Some of these results are doubtful; see the notes after them.", "values": {"electron_mass_mₑ": 3.5, "electron_masses_by_direction_mₑ": {"at 2° from b": 1.4, "at 18° from the normal to the bc plane": 10, "at 10° from the normal to the ab plane": "over 50"}, "electron_density_of_states_mass_mₑ": 6.3, "effective_density_of_conduction_states_at_300_K_per_cm3": 4e+20, "distance_to_the_next_conduction_band_of_its_spin_eV": 2.59, "hole_mass_mₑ": 0.79, "hole_masses_by_direction_mₑ": {"at 8° from [110]": 0.31, "at 6° from [1−10]": 1.6, "normal to the ab plane": "over 50"}, "hole_density_of_states_mass_mₑ": 2.5, "effective_density_of_valence_states_at_300_K_per_cm3": 9.7e+19, "distance_to_the_next_valence_band_of_its_spin_eV": 0.97}, "structure": {"cell": {"a": 4.965, "b": 6.244, "c": 6.738, "alpha": 108.26, "beta": 91.32, "gamma": 110.83}, "sites": [["Ag", "1a", 0, 0, 0], ["Ba", "1f", 0.5, 0, 0.5], ["W", "2i", 0.2476, 0.5222, 0.8453], ["O", "2i", 0.1355, 0.676, 0.1601], ["O", "2i", 0.2258, 0.7853, 0.797], ["O", "2i", 0.285, 0.3461, 0.5961], ["O", "2i", 0.3519, 0.3113, 0.0043]], "relaxed_in": "r²SCAN", "starting_structure": "a calculated one from the Alexandria database"}, "ground_state": {"method": "r²SCAN", "program": "dft", "energy_above_hull_meV_per_atom": 40, "magnetic_order": "antiferromagnetic"}, "notes_on_the_results": {"notes": ["Electrons: 1.35 mₑ at 2° from b, 10.3 at 18° from the normal to the bc plane and 58 at 10° from the normal to the ab plane, with a harmonic mean of 3.50. Their density-of-states mass, with all bands and valleys, is 6.34 mₑ. At the edge's own wavevector, the next band of its spin lies 2.84 eV higher. Among the states within 0.1 eV of the edge, that vertical distance falls to about 2.59 eV.", "Holes: 0.31 mₑ at 8° from [110], 1.62 at 6° from [1−10] and 470 normal to the ab plane, with a harmonic mean of 0.79. Their density-of-states mass, with all bands and valleys, is 2.47 mₑ. At the edge's own wavevector, the next band of its spin lies 1.08 eV lower. Among the states within 0.1 eV of the edge, that vertical distance falls to about 0.97 eV.", "The gap of these bands, 0.41 eV, is well under HSE06's, 1.63, so their edges may be other states than the real ones, or have other shapes.", "The magnetic cell is twice as large as the crystal's primitive cell. That folds the bands, so the next band can be the same one, brought from another wavevector.", "The remaining notes are on the crystal's structure and ground state.", "Without a U, the gap in r²SCAN of a compound with moments on an open d shell can be several times too narrow."]}, "run_times": {"this_property": ["r²SCAN single point with band energies, 5 runs (24 atoms, 280 k-points, spin-polarised): from 87 s (bands at 271 k-points) to 1.9 min (bands at 320 k-points) on 16 vCPUs (AMD EPYC), summing to 8.5 min.", "BoltzTraP2, band interpolation and Boltzmann transport (24 atoms, 4 bands, 612 irreducible k-points): 7 s on 4 vCPUs (AMD EPYC).", "Together these used 2.3 vCPU-hours."]}}